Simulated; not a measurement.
{"formula": "Ti2VAl3", "space_group": "Cmmm", "property": "surface energy and work function", "of": {"face": "(1 1 0)", "terminations": ["V, with Al at 0.62 Å beneath it as cut", "Al, with Ti at 0.65 Å, Al at 1.25 Å and Ti at 1.86 Å beneath it as cut"]}, "method": {"name": "r²SCAN on a slab", "program": "dft", "known_error": "In our r²SCAN tests on four faces of Fe and Ni, work functions were 0.25 to 1.0 eV too low, and Fe's mean surface energy matched measurement; other magnets' are untested."}, "notes": ["The slab was started in the crystal's magnetic order, and no other was tried at the face.", "The surface stress is rough: in our test on one face of a metal, it went from 0.8 to 1.9 N/m with the mesh and the thickness.", "The moments are sizes, for each element's outermost atoms, however deep those lie. Each is within a sphere whose radius is about 0.4 of its atom's shortest bond, so a change in that bond at the face changes the value by that alone.", "The cut breaks 16.0 Ti–Al (2.82 Å), 16.0 V–Al (2.80 to 2.82 Å), 12.0 Al–Al (2.78 to 2.80 Å), 8.0 Ti–V (2.75 Å) and 4.0 Ti–Ti (2.86 Å) bonds per nm², for the two new faces together.", "The slab's two sides differ, so its energy and stress are their means, and any pair of numbers is in the order of the terminations.", "The slab is bare and stoichiometric. A learned potential (PET-OMat) chose its cut and starting positions, from which r²SCAN relaxed it, with its middle held. A reconstruction may have been missed, and no other thickness was tried.", "The remaining notes are on the crystal's structure and ground state.", "r²SCAN can give a metal moments that are too large, or that the real one lacks, and can choose the wrong order."], "structure": {"cell": {"a": 3.957, "b": 11.754, "c": 4.031}, "sites": [["Ti", "4i", 0, 0.3378, 0], ["V", "2a", 0, 0, 0], ["Al", "2c", 0.5, 0, 0.5], ["Al", "4j", 0, 0.1657, 0.5]], "relaxed_in": "r²SCAN", "starting_structure": "a calculated one from the Alexandria database", "slab": {"atoms": 36, "thickness_A": 11.3, "surface_cell": {"a": 7.4, "b": 7.4, "gamma": 113.9}}}, "values": {"mean_surface_energy_J_per_m2": 2.08, "work_function_eV": [3.73, 4.05], "mean_tensile_surface_stress_averaged_over_directions_N_per_m": 0.9, "outer_atoms_move_out_from_slab_middle_A": [{"V": -0.2}, {"Al": -0.13}], "moment_within_spheres_of_topmost_atoms_μB": [{"V": 2.45, "Ti": 0.59}, {"V": 1.38, "Ti": 1.0}], "their_moment_within_spheres_in_the_crystal_μB": [{"V": 1.54, "Ti": 0.72}, {"V": 1.54, "Ti": 0.72}]}, "ground_state": {"method": "r²SCAN", "program": "dft", "energy_above_hull_meV_per_atom": 7, "magnetic_order": "antiferromagnetic"}, "notes_on_the_results": {"notes": ["Another cut of this face gives 2.06 J/m², as the mean of its two sides.", "Another cut of this face gives 2.07 J/m²."]}, "run_times": {"this_property": ["The learned potential PET-OMat, first guess at the structure, which DFT may not use (12 atoms): 11 s on 4 vCPUs (AMD EPYC).", "The learned potential PET-OMat, screening and relaxations of candidate slabs, 3 runs (at most 96 atoms): from 40 s (1 face) to 94 s (13 faces) on 16 vCPUs (Intel Xeon), summing to 3.4 min.", "r²SCAN relaxation in a fixed cell, 5 runs (spin-polarised, cell with vacuum): from 17 s (24 atoms, 50 k-points, 4 steps) to 2.0 min (36 atoms, 25 k-points, 5 steps) on 16 vCPUs, summing to 6.1 min.", "r²SCAN single point, 9 runs (spin-polarised): from 17 s (24 atoms, 98 k-points, cell with vacuum) to 5.4 min (36 atoms, 64 k-points, cell with vacuum) on 16 vCPUs, summing to 13 min.", "Together these used 6.1 vCPU-hours.", "These runs were for 5 cuts of its faces together."]}}